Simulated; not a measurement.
{"formula": "RbInAs2O7", "space_group": "P-1", "property": "spin–orbit splittings at the band edges", "method": {"name": "r²SCAN with spin–orbit coupling", "program": "dft", "known_error": "In our tests on 11 semiconductors with no atom heavier than tellurium, r²SCAN's split-off energies were typically 5% under the measured ones (in Carrier and Wei, arXiv:cond-mat/0403409), while its gaps are usually too narrow, and its spin splittings have had only one test against measurement (Sakano et al., arXiv:1205.3005)."}, "notes": ["The bands, and so the gap, were made self-consistent with spin–orbit coupling, with no atom moved.", "The crystal has an inversion, which with time reversal keeps every level twofold, so no band's spins are split.", "Coordinates of k are in the reciprocal axes of the conventional cell.", "The remaining notes are on the crystal's structure and ground state.", "The gap in r²SCAN is typically 20 to 30% too narrow, by our tests."], "values": {"r²SCAN_gap_without_the_coupling_eV": 3.62, "r²SCAN_gap_with_the_coupling_eV": 3.62, "valence_top_at": "near k = (0.42, 0.33, 0.25)", "conduction_bottom_at": "Γ", "valence_spin_splitting_meV": 0, "valence_spin_splitting_coefficient_α_eV_Å": 0, "conduction_spin_splitting_meV": 0, "conduction_spin_splitting_coefficient_α_eV_Å": 0}, "structure": {"cell": {"a": 7.874, "b": 8.701, "c": 10.54, "alpha": 88.76, "beta": 89.9, "gamma": 74.3}, "sites": [["Rb", "2i", 0.1613, 0.4586, 0.1805], ["Rb", "2i", 0.1906, 0.943, 0.3143], ["In", "2i", 0.2346, 0.2318, 0.6015], ["In", "2i", 0.2372, 0.7386, 0.9055], ["As", "2i", 0.127, 0.6687, 0.6016], ["As", "2i", 0.1556, 0.1489, 0.9263], ["As", "2i", 0.4305, 0.3267, 0.8592], ["As", "2i", 0.448, 0.7982, 0.6319], ["O", "2i", 0.0064, 0.2835, 0.0081], ["O", "2i", 0.0081, 0.7788, 0.4836], ["O", "2i", 0.0772, 0.7744, 0.7347], ["O", "2i", 0.1062, 0.1755, 0.7718], ["O", "2i", 0.107, 0.4846, 0.617], ["O", "2i", 0.1896, 0.9653, 0.9871], ["O", "2i", 0.2672, 0.4927, 0.8726], ["O", "2i", 0.3327, 0.9751, 0.574], ["O", "2i", 0.3424, 0.2591, 0.4178], ["O", "2i", 0.3485, 0.6584, 0.5647], ["O", "2i", 0.3608, 0.1878, 0.9556], ["O", "2i", 0.3752, 0.6635, 0.0849], ["O", "2i", 0.4529, 0.7683, 0.7898], ["O", "2i", 0.4547, 0.2533, 0.7121]], "relaxed_in": "r²SCAN", "starting_structure": "a calculated one from the Materials Project"}, "ground_state": {"method": "r²SCAN", "program": "dft", "energy_above_hull_meV_per_atom": 0, "magnetic_order": "none"}, "notes_on_the_results": {"notes": ["Without the coupling, neither edge is a threefold level that lies clear of the other bands, so no split-off energy is given."]}, "run_times": {"this_property": ["r²SCAN+SOC single point with band energies (44 atoms, 18 k-points, with a search for the band edges over many further k-points): 55 s on 16 vCPUs (AMD EPYC)."]}}